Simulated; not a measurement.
{"formula": "Y4Rh2Pd", "space_group": "R-3m", "property": "orbital make-up of the electronic states", "method": {"name": "r²SCAN, with Löwdin's projections of the states", "program": "our DFT code", "known_error": "In our tests on 61 crystals, our DFT code and VASP agreed within 0.05 eV on a centre and 1 point on a share nine times in ten, but another choice of orbitals often changes a share by 10 to 60% of itself, and typically moves a centre by 0.1 eV, or by 0.3 for an early metal's d and 0.7 for a metal's p."}, "notes": ["Our DFT code projects the states on free atoms' orbitals, made orthogonal by Löwdin's method, and our own script averages over energy, so counts and shares are approximate.", "A shell's centre is the mean energy of the middle 80% of its filled states, over all its element's atoms, and its marks are the means around their 10% and 90% points. Its count includes its share of the bonds, so a formally empty shell has one too.", "Energies are from the Fermi level, and states are counted down to −12 eV, or −17 for Y 4d. A shell may have gaps between its marks, so its centre is a mean and needn't be a level. Weight in a distant band can pull a mark far out, and the centre too.", "Densities of states are of both spins, and are converged to about 5%, except beside narrow peaks and in dips. Those at the Fermi level are averaged over about 0.1 eV, so beside a steep edge they take in its tail.", "The rest of the states lies in shells that aren't named, such as most elements' outer s, or in no orbital, as between the atoms. Most metals' empty p shells aren't projected on, so their neighbours' counts and shares take in part of that weight.", "The d shell of Y is wide enough to take in part of the neighbours' states, so its weight in the filled states and at the Fermi level can be too high."], "structure": {"cell": {"a": 4.832, "c": 23.787}, "sites": [["Y", "6c", 0, 0, 0.1265], ["Y", "6c", 0, 0, 0.3773], ["Rh", "6c", 0, 0, 0.251], ["Pd", "3a", 0, 0, 0]], "relaxed_in": "r²SCAN", "starting_structure": "a calculated one from the Alexandria database"}, "values": {"filled_shells": {"Y 4d": {"electrons_per_atom": 2.0, "centre_eV": -2.19, "lower_mark_eV": -4.0, "upper_mark_eV": -0.4}, "Rh 4d": {"electrons_per_atom": 8.4, "centre_eV": -2.53, "lower_mark_eV": -3.4, "upper_mark_eV": -1.9}, "Pd 4d": {"electrons_per_atom": 9.3, "centre_eV": -3.63, "lower_mark_eV": -4.2, "upper_mark_eV": -2.2}}, "states_at_the_fermi_level_per_eV_per_atom": 0.46, "mean_states_per_eV_per_atom_in_ranges_from_the_fermi_level": {"−1.5 to 0 eV": 0.49, "−0.3 to 0 eV": 0.48, "0 to 0.3 eV": 0.51, "0 to 1.5 eV": 0.85}, "shares_at_the_fermi_level_percent": {"Y 4d": 59, "Rh 4d": 10, "Pd 4d": 2, "the rest": 29}, "states_at_the_fermi_level_per_eV_per_atom_of_its_element": {"Y 4d": 0.48, "Rh 4d": 0.16, "Pd 4d": 0.078}}, "ground_state": {"method": "r²SCAN", "program": "our DFT code", "energy_above_hull_meV_per_atom": 31, "magnetic_order": "none"}, "notes_on_the_results": {"notes": ["Within 1.5 eV of the Fermi level the density of states, per eV and atom and averaged over about 0.1 eV, is highest (1.20) at +1.10 eV. Within 1.5 eV of the Fermi level it is lowest (0.33) at −0.65 eV."]}, "run_times": {"this_property": ["Our DFT code, r²SCAN single point with density of states (7 atoms, 9×9×9 k-mesh, 16×16×16 k-mesh for the density of states): 24 s on 16 vCPUs (AMD EPYC)."]}}